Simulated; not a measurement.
{"formula": "Ba2Pt4Ga3Sn", "space_group": "P-4m2", "property": "plasma frequency and Fermi velocity", "method": {"name": "r²SCAN", "program": "The DFT code and BoltzTraP2 26.3.1", "known_error": "In our tests on 28 metals, its plasma frequencies missed the measured ones by 13% in the median and were mostly too high, most of all in the magnets Fe and FeSn, at 1.7 and 2.6 times the measured."}, "notes": ["BoltzTraP2 interpolated the bands from 600 irreducible k-points. The sums over the Fermi surface are at 300 K, without spin–orbit coupling. The plasma frequency is Drude's, unscreened. All electrons are taken to have one mean free path λ, which isn't calculated. Correlations that make electrons heavier are left out."], "structure": {"cell": {"a": 4.582, "c": 10.373}, "sites": [["Ba", "2g", 0, 0.5, 0.2397], ["Pt", "1a", 0, 0, 0], ["Pt", "1b", 0.5, 0.5, 0], ["Pt", "2g", 0, 0.5, 0.6337], ["Ga", "1c", 0.5, 0.5, 0.5], ["Ga", "2g", 0, 0.5, 0.8851], ["Sn", "1d", 0, 0, 0.5]], "relaxed_in": "r²SCAN", "starting_structure": "a calculated one from the Alexandria database"}, "values": {"plasma_frequency_eV": 4.21, "rms_fermi_velocity_1e5_m_per_s": 5.38, "resistivity_times_mean_free_path_1e-16_ohm_m2": 16.0, "lowest_plasma_frequency_eV": 2.27, "highest_plasma_frequency_eV": 4.9, "resistivity_times_mean_free_path_along_best_axis_1e-16_ohm_m2": 11.9, "resistivity_times_mean_free_path_along_worst_axis_1e-16_ohm_m2": 52.9}, "ground_state": {"method": "r²SCAN", "program": "dft", "energy_above_hull_meV_per_atom": 48, "magnetic_order": "none"}, "notes_on_the_results": {"notes": ["The plasma frequency is 4.90 eV in the ab plane and 2.27 along c, with a root mean square of 4.21. On their own k-mesh, these sums have 0.51 states per eV and atom at the Fermi level.", "The resistivity times λ is 11.9 × 10⁻¹⁶ Ω m² in the ab plane and 52.9 along c, with a harmonic mean of 16.0."]}, "run_times": {"this_property": ["r²SCAN single point with band energies (10 atoms, 196 k-points, bands at 50 k-points): 34 s on 4 vCPUs (AMD EPYC).", "r²SCAN single point with band energies, 6 runs (10 atoms, 196 k-points): from 18 s (bands at 105 k-points) to 44 s (bands at 320 k-points) on 16 vCPUs (AMD EPYC), summing to 3.2 min.", "BoltzTraP2, band interpolation and Boltzmann transport, 4 runs (10 atoms, 10 bands): from 5 s (50 irreducible k-points) to 12 s (252 irreducible k-points) on 4 vCPUs (Intel Xeon), summing to 33 s.", "Together these used 55 vCPU-minutes."]}}